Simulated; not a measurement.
{"subject": "Diffusion of Re along the coincidence interface of Cu(111) with Si-terminated 3C-SiC(111)", "series": ["Solutes and the host's own atoms diffusing along the coincidence interface of Cu(111) with Si-terminated 3C-SiC(111), in which the moving element changes", "Diffusion of Re along interfaces of Cu (fcc), in which the liner or cap changes"], "method": "Plane-wave PAW r²SCAN, at a cutoff of 450 eV, with no spin–orbit coupling, zero-point energy, tunnelling or entropy. The periodic cell has 163 sites and one defect, 9.1 Å from its images. Its size is fixed, as are the atoms at its second interface, 14.4 Å away through the Cu and 10.3 Å on the other side. The perfect crystal's cell has 108 sites, and meshes that are about as dense. A learned potential proposed the defect's forms and the hops between them, some of several atoms at once, from 4.5 Å into the Cu, where heights are negative, to 1.0 Å beyond the interface. The guest wasn't tried on the sites of the SiC or inside that, where it may lie lower. An optimiser of ours then relaxed on r²SCAN's forces the forms that might be lowest, and the forms and saddles of the lowest routes, aiming at 0.03 eV/Å, on 6 k-points and with a Gaussian smearing of 0.25 eV. It passed by those of the host's hops that the potential, corrected by the case's DFT results, put about 0.3 eV or more under their route's top. Hops in which atoms pass from site to site in a ring round the cell were left out. Each relaxed hop was traced from end to end, in steps that move no atom by more than about 1 Å, so a short one may have no points but its ends and its top. No frequencies were calculated. Each energy is a single point on 34 k-points, with a search for lower electronic states, extrapolated from a smearing of 0.15 eV. There the program solves a few k-points and interpolates to the rest, and the search's trials take a coarser mesh. The other methods are such single points on r²SCAN's deciding structures, on 34 k-points, scaled to their own volume of Cu: PBEsol (390 eV, lengths × 0.9964) and RPBE (390 eV, lengths × 1.0269). Lengths, charges and moments are r²SCAN's. A route is a chain of hops that carries Re on without end, at least partly along the named direction, and its migration barrier is its highest point over that defect's lowest form. A guest and its vacancy or extra atom travel together, within about half the cell's width, so routes on which they part are left out. Each activation energy counts from the lowest state in its own cell, so where the interface binds the mover it can have a higher one than the crystal and still carry more. An activation energy adds the cost of forming that defect from the lowest state of Re in the same cell, with the host's atoms taken from or given to the perfect crystal.", "known_errors": "In random cases without a gap, a second search, twice as hard and on another potential, changed the easiest direction's value by 0.03 eV on average (2% of the mean value), and by over 0.1 eV in 4 of 32, and the other direction's by 0.02 eV on average (1% of the mean value), and by over 0.1 eV in 3 of 32. In tests, mostly of metals' grain boundaries, a new search in a cell of about twice the area changed the easiest direction's value by 0.15 eV on average (8% of the mean value), and by over 0.1 eV in 7 of 12, and the other direction's by 0.13 eV on average (6% of the mean value), and by over 0.1 eV in 3 of 11. One ordered boundary or interface at 0 K isn't a real one, which is more disordered and has many routes.", "lab_check": "This sort missed its lab check, of activation energies along wires' interfaces. Differences between liners or caps were off by 0.39 eV, or 128% of their measured size. Real liners and caps are often amorphous, and ours are crystals.", "clean_interface": {"method": "r²SCAN", "surface_cells_of_wire_and_partner": [13, 9], "angle_between_their_shortest_lattice_vectors_deg": 13.9, "wire_strain_percent": 0, "partner_principal_strains_percent": [-1.4, -1.4], "wire_thickness_A": 14.4, "partner_thickness_A": 10.3, "wire_atoms_in_a_full_layer": 13, "wire_atoms_added_at_the_interface": 0, "wires_outer_layers": [{"atoms": 13, "spacing_from_the_partners_first_layer_A": 2.2}], "pairs_across_the_interface": {"Cu-C": {"shortest_A": 2.81}, "Cu-Si": {"shortest_A": 2.33, "within_2.92_A": {"pairs_per_nm2": 26.4, "mean_A": 2.55}}}, "work_of_separation_J_m2": 3.3, "work_of_parting_one_layer_within_the_wire_J_m2": 2.95, "found_by": "learned potentials' searches over translations and the number of the wire's atoms, with the lowest forms relaxed in r²SCAN. The orientation and termination were chosen, and the interface was kept sharp."}, "doubts": ["Some of these results are doubtful; see the notes after them."], "in_the_perfect_crystal": [{"defect": "Re on a site", "searched": {"PET-MAD": {"starts": 5, "forms": 1}, "r²SCAN": {"forms": 1}}, "forms": [{"form": "A", "Re": {"neighbours_A": {"Cu": [2.56, 2.56, 2.56, 2.56, 2.56, 2.56, 2.56, 2.56, 2.56, 2.56, 2.56, 2.56]}, "next_atom_beyond_those_A": 3.58, "Voronoi_volume_A3": 11.8, "from_the_nearest_Cu_site_A": 0.0, "Bader_charge_e": 0.0, "moment_muB": 0.0}, "over_the_lowest_form_eV": {"r²SCAN": 0.0}}], "lowest_form_over_the_lowest_state_of_Re_here_eV": {"r²SCAN": 0.0, "PBEsol": 0.0, "RPBE": 0.0}}, {"defect": "Re in place of Cu, with one Cu vacancy", "searched": {"PET-MAD": {"starts": 20, "forms": 6, "paths": 9}, "r²SCAN": {"forms": 6, "paths": 1}}, "forms": [{"form": "A", "Re": {"neighbours_A": {"Cu": [2.55, 2.55, 2.55, 2.55, 2.55, 2.55, 2.55, 2.55, 2.56, 2.56, 2.56, 2.56]}, "next_atom_beyond_those_A": 3.58, "Voronoi_volume_A3": 11.8, "from_the_nearest_Cu_site_A": 0.01, "Bader_charge_e": -0.01, "moment_muB": 0.0}, "emptiest_Cu_site_before_it_was_emptied": {"neighbours_A": {"Cu": [2.53, 2.53, 2.53, 2.53, 2.53, 2.53, 2.53, 2.53, 2.53, 2.53, 2.53, 2.53]}, "next_atom_beyond_those_A": 3.58, "Voronoi_volume_A3": 11.4}, "nearest_atom_to_that_site_now_A": 2.49, "Re_to_that_A": 3.57, "over_the_lowest_form_eV": {"r²SCAN": 0.0}}, {"form": "B", "Re": {"neighbours_A": {"Cu": [2.55, 2.55, 2.56, 2.56, 2.56, 2.56, 2.56, 2.56, 2.56, 2.56, 2.56, 2.56]}, "next_atom_beyond_those_A": 3.57, "Voronoi_volume_A3": 11.8, "from_the_nearest_Cu_site_A": 0.01, "Bader_charge_e": -0.0, "moment_muB": 0.0}, "emptiest_Cu_site_before_it_was_emptied": {"neighbours_A": {"Cu": [2.53, 2.53, 2.53, 2.53, 2.53, 2.53, 2.53, 2.53, 2.53, 2.53, 2.53, 2.53]}, "next_atom_beyond_those_A": 3.58, "Voronoi_volume_A3": 11.4}, "nearest_atom_to_that_site_now_A": 2.49, "Re_to_that_A": 5.65, "over_the_lowest_form_eV": {"r²SCAN": 0.07}}, {"form": "C", "Re": {"neighbours_A": {"Cu": [2.52, 2.52, 2.52, 2.52, 2.55, 2.55, 2.58, 2.58, 2.58, 2.58, 2.58]}, "next_atom_beyond_those_A": 3.5, "Voronoi_volume_A3": 12.7, "from_the_nearest_Cu_site_A": 0.07, "Bader_charge_e": 0.03, "moment_muB": 0.0}, "emptiest_Cu_site_before_it_was_emptied": {"neighbours_A": {"Cu": [2.53, 2.53, 2.53, 2.53, 2.53, 2.53, 2.53, 2.53, 2.53, 2.53, 2.53, 2.53]}, "next_atom_beyond_those_A": 3.58, "Voronoi_volume_A3": 11.4}, "nearest_atom_to_that_site_now_A": 2.46, "Re_to_that_A": 2.46, "over_the_lowest_form_eV": {"r²SCAN": 0.14}}], "lowest_form_over_the_lowest_state_of_Re_here_eV": {"r²SCAN": 1.13, "PBEsol": 1.23, "RPBE": 0.97}, "main_hops": [{"hop": 1, "between_forms": ["C", "C"], "atoms_that_move_A": [["Re", 2.4]], "Re_at_the_top": {"neighbours_A": {"Cu": [2.42, 2.42, 2.42, 2.42, 2.71, 2.72, 2.72, 2.72]}, "next_atom_beyond_those_A": 3.28, "Voronoi_volume_A3": 14.8, "Bader_charge_e": 0.11, "moment_muB": 1.22}, "top_over_its_two_ends_eV": {"r²SCAN": [1.23, 1.23]}, "top_over_the_lowest_form_eV": {"r²SCAN": 1.37}}], "lowest_route_in_any_direction": {"hops_in_a_repeat": 5, "repeat_A": 2.53, "highest_hop": 1, "migration_barrier_eV": {"r²SCAN": 1.37, "PBEsol": 1.4, "RPBE": 1.36}}}, {"defect": "Re as an interstitial, or on a site beside an interstitial Cu atom", "not_calculated": "The learned potential put this defect's forms, and any routes that it found, over 1 eV above another's."}], "at_the_interface": [{"defect": "Re on a site", "searched": {"PET-MAD": {"starts": 26, "forms": 10}, "r²SCAN": {"forms": 1}}, "forms": [{"form": "A", "Re": {"height_A": -0.71, "neighbours_A": {"C": [2.42], "Si": [2.52, 2.53, 2.61], "Cu": [2.56, 2.58, 2.58, 2.62, 2.63, 2.65, 2.77, 2.77, 2.83]}, "next_atom_beyond_those_A": 3.77, "Voronoi_volume_A3": 12.5, "from_the_nearest_Cu_site_A": 0.44, "Bader_charge_e": -0.11, "moment_muB": 0.0}, "over_the_lowest_form_eV": {"r²SCAN": 0.0}}], "lowest_form_over_the_lowest_state_of_Re_here_eV": {"r²SCAN": 0.0, "PBEsol": 0.0, "RPBE": 0.0}}, {"defect": "Re in place of Cu, with one Cu vacancy", "searched": {"PET-MAD": {"starts": 240, "forms": 228, "paths": 305}, "r²SCAN": {"forms": 29, "paths": 13, "further_tops_looked_at": 6}}, "forms": [{"form": "A", "Re": {"height_A": -0.72, "neighbours_A": {"C": [2.42], "Si": [2.51, 2.53, 2.64], "Cu": [2.55, 2.59, 2.6, 2.65, 2.66, 2.67, 2.73, 2.75, 2.83]}, "next_atom_beyond_those_A": 3.72, "Voronoi_volume_A3": 12.6, "from_the_nearest_Cu_site_A": 0.44, "Bader_charge_e": -0.11, "moment_muB": 0.0}, "emptiest_Cu_site_before_it_was_emptied": {"height_A": -1.07, "neighbours_A": {"Cu": [2.47, 2.51, 2.51, 2.54, 2.55, 2.56, 2.57, 2.57, 2.58], "Si": [2.6, 2.74]}, "next_atom_beyond_those_A": 3.11, "Voronoi_volume_A3": 12.4}, "nearest_atom_to_that_site_now_A": 2.31, "Re_to_that_A": 4.19, "over_the_lowest_form_eV": {"r²SCAN": 0.0}}, {"form": "B", "Re": {"height_A": -0.72, "neighbours_A": {"C": [2.42], "Si": [2.5, 2.55, 2.62], "Cu": [2.56, 2.58, 2.62, 2.64, 2.65, 2.66, 2.76, 2.77, 2.8]}, "next_atom_beyond_those_A": 3.77, "Voronoi_volume_A3": 12.6, "from_the_nearest_Cu_site_A": 0.42, "Bader_charge_e": -0.1, "moment_muB": 0.0}, "emptiest_Cu_site_before_it_was_emptied": {"height_A": -1.07, "neighbours_A": {"Cu": [2.47, 2.51, 2.51, 2.54, 2.55, 2.56, 2.57, 2.57, 2.58], "Si": [2.6, 2.74]}, "next_atom_beyond_those_A": 3.11, "Voronoi_volume_A3": 12.4}, "nearest_atom_to_that_site_now_A": 2.21, "Re_to_that_A": 4.71, "over_the_lowest_form_eV": {"r²SCAN": 0.02}}, {"form": "C", "Re": {"height_A": -0.72, "neighbours_A": {"C": [2.42], "Si": [2.52, 2.53, 2.56], "Cu": [2.52, 2.59, 2.6, 2.67, 2.68, 2.71, 2.73, 2.85]}, "next_atom_beyond_those_A": 3.64, "Voronoi_volume_A3": 13.3, "from_the_nearest_Cu_site_A": 0.47, "Bader_charge_e": -0.13, "moment_muB": 0.0}, "emptiest_Cu_site_before_it_was_emptied": {"height_A": -1.14, "neighbours_A": {"Si": [2.38], "Cu": [2.47, 2.5, 2.52, 2.52, 2.53, 2.54, 2.54, 2.57, 2.58]}, "next_atom_beyond_those_A": 3.06, "Voronoi_volume_A3": 12.3}, "nearest_atom_to_that_site_now_A": 2.24, "Re_to_that_A": 2.24, "over_the_lowest_form_eV": {"r²SCAN": 0.06}}, {"form": "D", "Re": {"height_A": -0.67, "neighbours_A": {"C": [2.39], "Si": [2.51, 2.52, 2.55], "Cu": [2.55, 2.57, 2.59, 2.59, 2.62, 2.65, 2.73, 2.74]}, "next_atom_beyond_those_A": 3.72, "Voronoi_volume_A3": 12.6, "from_the_nearest_Cu_site_A": 0.53, "Bader_charge_e": -0.15, "moment_muB": 0.0}, "emptiest_Cu_site_before_it_was_emptied": {"height_A": -3.16, "neighbours_A": {"Cu": [2.51, 2.52, 2.52, 2.52, 2.52, 2.52, 2.53, 2.55, 2.55, 2.56, 2.6, 2.62]}, "next_atom_beyond_those_A": 3.48, "Voronoi_volume_A3": 11.6}, "nearest_atom_to_that_site_now_A": 2.28, "Re_to_that_A": 3.11, "over_the_lowest_form_eV": {"r²SCAN": 0.34}}, {"form": "E", "Re": {"height_A": -3.09, "neighbours_A": {"Cu": [2.51, 2.52, 2.52, 2.53, 2.55, 2.57, 2.59, 2.59, 2.59, 2.61, 2.63]}, "next_atom_beyond_those_A": 3.28, "Voronoi_volume_A3": 13.0, "from_the_nearest_Cu_site_A": 0.1, "Bader_charge_e": 0.03, "moment_muB": -0.0}, "emptiest_Cu_site_before_it_was_emptied": {"height_A": -1.0, "neighbours_A": {"Cu": [2.47, 2.52, 2.52, 2.54, 2.56, 2.58, 2.6, 2.62, 2.62], "Si": [2.57, 2.69, 3.07], "C": [2.81]}, "next_atom_beyond_those_A": 3.63, "Voronoi_volume_A3": 12.4}, "nearest_atom_to_that_site_now_A": 2.26, "Re_to_that_A": 2.54, "over_the_lowest_form_eV": {"r²SCAN": 1.19}}], "main_hops": [{"hop": 1, "between_forms": ["one that isn't listed", "one that isn't listed"], "atoms_that_move_A": [["Re", 2.89]], "Re_at_the_top": {"height_A": -0.97, "neighbours_A": {"Cu": [2.41, 2.44, 2.46, 2.87, 2.91], "Si": [2.58, 2.64, 2.7]}, "next_atom_beyond_those_A": 3.1, "Voronoi_volume_A3": 15.5, "Bader_charge_e": -0.1, "moment_muB": 1.18}, "top_over_the_lowest_form_eV": {"r²SCAN": 2.22}}, {"hop": 2, "between_forms": ["one that isn't listed", "one that isn't listed"], "atoms_that_move_A": [["Re", 2.79]], "Re_at_the_top": {"height_A": -2.02, "neighbours_A": {"Cu": [2.46, 2.48, 2.48, 2.49, 2.67, 2.71, 2.72, 2.78, 3.05]}, "next_atom_beyond_those_A": 3.16, "Voronoi_volume_A3": 15.3, "Bader_charge_e": 0.14, "moment_muB": 1.53}, "top_over_the_lowest_form_eV": {"r²SCAN": 2.26}}, {"hop": 3, "between_forms": ["E", "D"], "atoms_that_move_A": [["Re", 3.05]], "Re_at_the_top": {"height_A": -2.08, "neighbours_A": {"Cu": [2.43, 2.44, 2.44, 2.46, 2.64, 2.66, 2.68, 2.75]}, "next_atom_beyond_those_A": 3.14, "Voronoi_volume_A3": 15.0, "Bader_charge_e": 0.11, "moment_muB": 1.24}, "top_over_its_two_ends_eV": {"r²SCAN": [1.12, 1.97]}, "top_over_the_lowest_form_eV": {"r²SCAN": 2.31}}], "lowest_route_along_[-101]": {"hops_in_a_repeat": 17, "repeat_A": {"[-101]": 8.85, "[1-21]": 2.19}, "highest_hop": 3, "migration_barrier_eV": {"r²SCAN": 2.31, "PBEsol": 2.3, "RPBE": 2.16}}, "lowest_route_along_[1-21]": {"hops_in_a_repeat": 17, "repeat_A": {"[-101]": 8.85, "[1-21]": 2.19}, "highest_hop": 3, "migration_barrier_eV": {"r²SCAN": 2.31, "PBEsol": 2.3, "RPBE": 2.16}}}, {"defect": "Re as an interstitial, or on a site beside an interstitial Cu atom", "not_calculated": "The learned potential put this defect's forms, and any routes that it found, over 1 eV above another's."}], "result": {"in the perfect crystal": {"carried_in_r²SCAN_by": "Re in place of Cu, with one Cu vacancy", "activation_energy_eV": {"r²SCAN": 2.51, "PBEsol": 2.63, "RPBE": 2.33}}, "along [-101]": {"carried_in_r²SCAN_by": "Re in place of Cu, with one Cu vacancy", "activation_energy_eV": {"r²SCAN": 3.26, "PBEsol": 3.37, "RPBE": 3.04}}, "along [1-21]": {"carried_in_r²SCAN_by": "Re in place of Cu, with one Cu vacancy", "activation_energy_eV": {"r²SCAN": 3.26, "PBEsol": 3.37, "RPBE": 3.04}}, "segregation_energy_eV_negative_if_bound": {"r²SCAN": -1.16, "PBEsol": -1.1, "RPBE": -1.02}, "easiest_top_over_the_lowest_state_in_the_perfect_crystal_eV": {"r²SCAN": 2.1, "PBEsol": 2.26, "RPBE": 2.02}, "easiest_direction_less_the_perfect_crystal_eV": {"r²SCAN": 0.75, "PBEsol": 0.74, "RPBE": 0.71}, "agreement": "The methods agree on the sign. In r²SCAN, PBEsol and RPBE the activation energy is higher along the interface. They span 0.04 eV, or 5% of the largest.", "with_the_segregation_energy_counted": {"about": "That difference plus the segregation energy is the change in the activation energy of the flux of Re, while it's dilute and in equilibrium with the perfect crystal. A strongly bound one soon fills its sites, and then gains less.", "easiest_direction_less_the_perfect_crystal_eV": {"r²SCAN": -0.4, "PBEsol": -0.37, "RPBE": -0.31}, "agreement": "The methods agree on the sign. In r²SCAN, PBEsol and RPBE that flux has a lower activation energy along the interface. They span 0.09 eV, or 23% of the largest."}, "log10_rates": {"about": "The common logarithm of (kT/h) exp(−E/kT), per second, with that activation energy as E. The prefactor is assumed, and entropies and correlation are left out, so it may be off by a few powers of ten.", "at_100_C": {"easiest direction": {"r²SCAN": -31.1, "PBEsol": -32.6, "RPBE": -28.2, "spread": 4.4}, "perfect crystal": {"r²SCAN": -21.0, "PBEsol": -22.6, "RPBE": -18.6, "spread": 4.0}}, "at_400_C": {"easiest direction": {"r²SCAN": -11.3, "PBEsol": -12.1, "RPBE": -9.6, "spread": 2.5}, "perfect crystal": {"r²SCAN": -5.6, "PBEsol": -6.5, "RPBE": -4.3, "spread": 2.2}}}}, "structures": {"of": "Re in place of Cu, with one Cu vacancy, at the interface, relaxed in r²SCAN", "cell_A": [[8.8487, 2.1895, 0.0], [-6.3205, 6.5684, 0.0], [0.0, 0.0, 24.6907]], "interface_at_z_A": 12.35, "symbols": "Si Si Si Si Si Si Si Si Si C C C C C C C C C Cu Cu Cu Cu Cu Cu Cu Cu Cu Cu Cu Cu Cu Si Si Si Si Si Si Si Si Si C C C C C C C C C Si Si Si Si Si Si Si Si Si C C C C C C C C C Si Si Si Si Si Si Si Si Si C C C C C C C C C Cu Cu Cu Cu Cu Cu Cu Cu Cu Cu Cu Cu Cu Cu Cu Cu Cu Cu Cu Cu Cu Cu Cu Cu Cu Cu Cu Cu Cu Cu Cu Cu Cu Cu Cu Cu Cu Cu Cu Cu Cu Cu Cu Cu Cu Cu Cu Cu Cu Cu Cu Cu Cu Cu Cu Cu Cu Cu Cu Cu Cu Cu Cu Cu Cu Cu Cu Cu Cu Cu Cu Cu Cu Cu Cu Cu Re", "lowest_form_A": [[-2.1, 2.19, 21.06], [-6.31, 6.56, 21.04], [0.85, 2.91, 21.06], [-4.21, 4.38, 21.06], [-3.35, 7.3, 21.06], [3.8, 3.65, 21.06], [-1.25, 5.11, 21.08], [5.92, 1.46, 21.06], [1.69, 5.83, 21.06], [-0.83, 3.4, 21.69], [1.28, 1.2, 21.67], [2.11, 4.13, 21.62], [-2.94, 5.59, 21.69], [4.23, 1.94, 21.62], [5.06, 4.87, 21.62], [0.01, 6.33, 21.69], [7.19, 2.69, 21.67], [2.94, 7.06, 21.67], [5.03, 4.46, 23.58], [3.69, 6.58, 23.55], [-6.31, 6.56, 23.5], [-1.25, 2.24, 23.5], [-2.57, 4.43, 23.49], [-3.74, 6.54, 23.5], [1.32, 2.08, 23.55], [-0.01, 4.31, 23.49], [-1.18, 6.58, 23.49], [3.9, 2.17, 23.58], [2.48, 4.3, 23.58], [1.23, 6.54, 23.5], [6.4, 2.28, 23.55], [2.89, 0.73, 13.45], [-1.24, 5.14, 13.41], [-0.43, 8.04, 13.46], [0.82, 2.95, 13.45], [1.68, 5.87, 13.45], [-6.35, 6.58, 13.45], [3.76, 3.7, 13.47], [-4.24, 4.41, 13.42], [6.74, 4.39, 13.44], [4.18, 1.96, 14.04], [-0.0, 6.35, 14.12], [7.14, 2.7, 14.11], [2.08, 4.16, 14.12], [2.94, 7.08, 14.12], [1.23, 1.24, 14.11], [5.05, 4.89, 14.09], [-2.95, 5.6, 14.07], [-0.87, 3.44, 14.1], [-2.96, 5.6, 15.98], [-0.86, 3.42, 16.0], [-0.0, 6.34, 16.01], [1.25, 1.23, 16.0], [2.09, 4.16, 16.01], [2.94, 7.07, 16.0], [4.2, 1.96, 15.99], [5.05, 4.88, 16.0], [7.15, 2.69, 16.0], [-1.7, 6.83, 16.61], [0.41, 4.64, 16.64], [1.26, 7.56, 16.64], [2.52, 2.44, 16.61], [3.36, 5.37, 16.63], [-4.64, 6.1, 16.62], [5.46, 3.17, 16.61], [-2.54, 3.91, 16.63], [-0.43, 1.72, 16.62], [-2.53, 3.9, 18.53], [-0.42, 1.71, 18.52], [0.42, 4.63, 18.53], [-4.63, 6.09, 18.52], [2.53, 2.44, 18.52], [3.37, 5.36, 18.53], [-1.69, 6.82, 18.52], [5.47, 3.17, 18.52], [1.26, 7.55, 18.52], [-1.27, 5.12, 19.16], [0.84, 2.92, 19.15], [1.68, 5.85, 19.15], [-3.37, 7.3, 19.15], [3.79, 3.65, 19.14], [-4.22, 4.39, 19.15], [-0.42, 8.03, 19.15], [-2.1, 2.19, 19.14], [-6.32, 6.57, 19.14], [6.35, 3.64, 0.92], [5.08, 5.84, 0.92], [-5.01, 5.83, 0.91], [0.02, 1.43, 0.91], [-1.25, 3.63, 0.89], [-2.48, 5.83, 0.88], [2.58, 1.43, 0.92], [1.28, 3.59, 0.91], [0.05, 5.79, 0.89], [5.13, 1.43, 0.91], [3.83, 3.62, 0.92], [2.56, 5.79, 0.92], [1.32, 7.99, 0.91], [7.65, 2.87, 2.98], [-2.46, 2.88, 2.99], [-3.72, 5.07, 2.98], [1.34, 0.68, 2.98], [0.06, 2.87, 2.98], [-1.2, 5.06, 2.97], [-2.45, 7.25, 2.97], [2.6, 2.86, 2.99], [1.33, 5.05, 2.98], [0.08, 7.24, 2.97], [5.13, 2.87, 2.99], [3.86, 5.06, 2.99], [2.6, 7.25, 2.98], [-2.43, 4.31, 5.06], [-3.68, 6.5, 5.04], [1.36, 2.11, 5.04], [0.1, 4.3, 5.06], [-1.15, 6.5, 5.05], [3.9, 2.12, 5.04], [2.63, 4.29, 5.04], [1.37, 6.48, 5.04], [6.42, 2.11, 5.05], [5.15, 4.31, 5.05], [3.9, 6.5, 5.04], [-6.22, 6.49, 5.04], [-1.17, 2.12, 5.06], [-1.13, 3.55, 7.13], [-2.38, 5.76, 7.14], [2.68, 1.37, 7.12], [1.41, 3.53, 7.12], [0.14, 5.73, 7.12], [5.19, 1.37, 7.14], [3.92, 3.54, 7.13], [2.67, 5.72, 7.1], [1.39, 7.92, 7.09], [6.44, 3.55, 7.13], [5.19, 5.74, 7.13], [-4.91, 5.75, 7.09], [0.14, 1.36, 7.1], [0.16, 2.79, 9.18], [-1.11, 4.96, 9.21], [-2.34, 7.2, 9.26], [2.73, 2.78, 9.26], [1.43, 4.95, 9.16], [0.16, 7.16, 9.17], [5.22, 2.81, 9.26], [3.97, 4.99, 9.18], [2.69, 7.17, 9.11], [7.74, 2.8, 9.13], [-2.37, 2.82, 9.21], [-3.61, 5.0, 9.16], [1.44, 0.62, 9.15], [1.42, 2.1, 11.28], [0.15, 4.21, 11.31], [-1.11, 6.27, 11.29], [2.76, 4.27, 11.28], [1.47, 6.37, 11.17], [6.58, 2.0, 11.22], [5.32, 4.32, 11.34], [4.02, 6.46, 11.17], [-6.14, 6.43, 11.14], [-1.11, 2.06, 11.23], [-3.65, 6.41, 11.21], [4.06, 2.0, 11.63]], "top_of_the_easiest_route_A": [[-2.1, 2.19, 21.06], [-6.31, 6.56, 21.04], [0.85, 2.91, 21.06], [-4.21, 4.38, 21.06], [-3.35, 7.3, 21.06], [3.8, 3.65, 21.06], [-1.25, 5.11, 21.08], [5.92, 1.46, 21.06], [1.69, 5.83, 21.06], [-0.83, 3.4, 21.69], [1.28, 1.2, 21.67], [2.11, 4.13, 21.62], [-2.94, 5.59, 21.69], [4.23, 1.94, 21.62], [5.06, 4.87, 21.62], [0.01, 6.33, 21.69], [7.19, 2.69, 21.67], [2.94, 7.06, 21.67], [5.03, 4.46, 23.58], [3.69, 6.58, 23.55], [-6.31, 6.56, 23.5], [-1.25, 2.24, 23.5], [-2.57, 4.43, 23.49], [-3.74, 6.54, 23.5], [1.32, 2.08, 23.55], [-0.01, 4.31, 23.49], [-1.18, 6.58, 23.49], [3.9, 2.17, 23.58], [2.48, 4.3, 23.58], [1.23, 6.54, 23.5], [6.4, 2.28, 23.55], [2.94, 0.72, 13.44], [-1.26, 5.11, 13.44], [-0.42, 8.0, 13.42], [0.82, 2.93, 13.5], [1.69, 5.86, 13.48], [-6.32, 6.57, 13.45], [3.78, 3.64, 13.45], [-4.2, 4.37, 13.45], [6.73, 4.36, 13.45], [4.21, 1.94, 14.06], [0.0, 6.32, 14.12], [7.16, 2.66, 14.1], [2.1, 4.14, 14.12], [2.97, 7.06, 14.12], [1.26, 1.22, 14.11], [5.05, 4.85, 14.11], [-2.95, 5.6, 14.11], [-0.87, 3.4, 14.12], [-2.95, 5.59, 16.01], [-0.85, 3.4, 16.01], [0.0, 6.32, 16.01], [1.27, 1.22, 16.0], [2.11, 4.14, 16.02], [2.96, 7.06, 16.01], [4.22, 1.94, 15.98], [5.05, 4.86, 16.01], [7.16, 2.67, 15.99], [-1.68, 6.81, 16.63], [0.42, 4.62, 16.64], [1.27, 7.54, 16.63], [2.54, 2.43, 16.63], [3.37, 5.35, 16.64], [-4.63, 6.08, 16.64], [5.48, 3.15, 16.62], [-2.53, 3.89, 16.64], [-0.42, 1.7, 16.63], [-2.53, 3.89, 18.54], [-0.42, 1.7, 18.52], [0.42, 4.62, 18.54], [-4.63, 6.08, 18.52], [2.54, 2.43, 18.53], [3.37, 5.35, 18.53], [-1.68, 6.81, 18.53], [5.48, 3.16, 18.52], [1.27, 7.54, 18.52], [-1.26, 5.11, 19.17], [0.85, 2.91, 19.15], [1.69, 5.84, 19.15], [-3.36, 7.29, 19.15], [3.8, 3.65, 19.14], [-4.21, 4.38, 19.16], [-0.41, 8.03, 19.15], [-2.1, 2.19, 19.15], [-6.32, 6.56, 19.14], [6.33, 3.66, 0.9], [5.06, 5.87, 0.9], [-5.03, 5.86, 0.9], [0.0, 1.46, 0.9], [-1.27, 3.65, 0.88], [-2.5, 5.86, 0.88], [2.57, 1.46, 0.91], [1.27, 3.62, 0.9], [0.03, 5.81, 0.88], [5.11, 1.46, 0.9], [3.81, 3.65, 0.92], [2.54, 5.82, 0.92], [1.3, 8.01, 0.9], [7.62, 2.92, 2.95], [-2.51, 2.92, 2.95], [-3.76, 5.12, 2.96], [1.3, 0.74, 2.97], [0.03, 2.92, 2.96], [-1.23, 5.1, 2.95], [-2.48, 7.3, 2.96], [2.56, 2.92, 2.98], [1.3, 5.1, 2.98], [0.04, 7.28, 2.95], [5.09, 2.92, 2.97], [3.82, 5.12, 2.98], [2.56, 7.3, 2.97], [-2.49, 4.37, 5.01], [-3.74, 6.58, 5.02], [1.32, 2.2, 5.04], [0.05, 4.37, 5.04], [-1.21, 6.56, 5.01], [3.84, 2.2, 5.03], [2.57, 4.38, 5.06], [1.31, 6.56, 5.04], [6.38, 2.19, 5.0], [5.09, 4.38, 5.03], [3.83, 6.58, 5.04], [-6.27, 6.58, 5.02], [-1.22, 2.2, 4.99], [-1.22, 3.64, 7.09], [-2.47, 5.81, 7.05], [2.61, 1.48, 7.09], [1.34, 3.63, 7.16], [0.07, 5.81, 7.12], [5.14, 1.45, 7.04], [3.83, 3.64, 7.14], [2.57, 5.83, 7.13], [1.32, 8.03, 7.06], [6.4, 3.68, 7.02], [5.07, 5.84, 7.1], [-5.01, 5.87, 7.09], [0.07, 1.48, 7.06], [0.0, 2.94, 9.15], [-1.23, 5.09, 9.16], [-2.39, 7.24, 9.03], [1.34, 5.03, 9.24], [0.08, 7.28, 9.13], [5.25, 2.94, 9.02], [3.79, 5.04, 9.23], [2.58, 7.31, 9.13], [7.67, 2.94, 9.08], [-2.54, 2.97, 9.14], [-3.78, 5.16, 9.15], [1.38, 0.9, 9.13], [0.98, 2.32, 11.28], [-0.15, 4.47, 11.28], [-1.35, 6.66, 11.26], [2.37, 4.6, 11.52], [1.22, 6.7, 11.24], [6.15, 2.19, 11.16], [4.9, 4.36, 11.35], [3.8, 6.68, 11.23], [-6.35, 6.64, 11.12], [-1.47, 2.19, 11.18], [-2.62, 4.47, 11.28], [-3.8, 6.82, 11.17], [3.18, 2.65, 10.26]]}, "notes_on_the_results": {"doubts": ["For Re in place of Cu, with one Cu vacancy, at the interface: in this narrow cell it can travel through its periodic image, by a closed row of displaced atoms or by leaving a part of itself behind, which is no lone defect's route. Such forms, and the hops whose proposed paths do so, were set aside. "]}, "run_times": ["search for forms and paths on the learned potential PET-MAD, 22 runs (107 to 163 atoms): 1 to 2,658 s each on 8 vCPUs (AMD EPYC, AMD EPYC 9755, Intel Xeon).", "search for forms and paths on the learned potential PET-MAD, 3 runs (162 to 164 atoms): 1,637 to 12,534 s each on 16 vCPUs (AMD EPYC 9755, Intel Xeon 6975P-C).", "force constants on the learned potential PET-MAD, from which DFT's optimiser starts, 16 runs (162 to 163 atoms): 76 to 463 s each on 8 vCPUs (AMD EPYC 9755).", "r²SCAN relaxations of forms, paths and saddles in the DFT code, 22 runs (162 to 163 atoms): 20 to 218 s each on one H100.", "r²SCAN single point, with a search for lower electronic states, in the DFT code, 14 runs (107 to 163 atoms): 30 to 56 s each on one H100.", "PBEsol stresses of the perfect crystal, for its lattice, in the DFT code (1 atoms): 4 s on 16 vCPUs (AMD EPYC).", "PBEsol single point, with a search for lower electronic states, in the DFT code, 8 runs (107 to 163 atoms): 21 to 42 s each on one H100.", "RPBE stresses of the perfect crystal, for its lattice, in the DFT code (1 atoms): 5 s on 16 vCPUs (AMD EPYC).", "RPBE single point, with a search for lower electronic states, in the DFT code, 8 runs (107 to 163 atoms): 24 to 42 s each on one H100.", "r²SCAN single point, with a search for lower electronic states, in the DFT code (163 atoms): 45 s on one H200.", "PBEsol single point, with a search for lower electronic states, in the DFT code (163 atoms): 28 s on one H200.", "RPBE single point, with a search for lower electronic states, in the DFT code (163 atoms): 33 s on one H200.", "r²SCAN relaxations of forms, paths and saddles in the DFT code, 7 runs (107 to 108 atoms): 608 to 1,395 s each on 8 vCPUs (AMD EPYC 9755).", "r²SCAN single point, with a search for lower electronic states, in the DFT code (108 atoms): 371 s on 16 vCPUs (AMD EPYC).", "PBEsol single point, with a search for lower electronic states, in the DFT code (108 atoms): 364 s on 8 vCPUs (AMD EPYC).", "RPBE single point, with a search for lower electronic states, in the DFT code (108 atoms): 389 s on 8 vCPUs (AMD EPYC)."]}